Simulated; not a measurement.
{"film": "amorphous Ga–Zn oxide (Ga:Zn = 1:5)", "defect": "one added Cl", "series": "Added Cl atoms in amorphous Ga–Zn oxide (Ga:Zn = 1:5), from site to site", "method": "Plane-wave PAW DFT in our DFT code, at the one k-point (¼, ¼, ¼) and at the film's own fixed lattice. r²SCAN found the structures, with the middle of a smooth cutoff at 330 eV in the searches and then at 540 eV. HSE06, DD-PBE0 and HISS are single points at those structures, at 510 eV. DD-PBE0 has 1/ε∞ = 0.288 of exact exchange, by the film's calculated ε∞, and HISS is a double range-separated hybrid. An even number of electrons was relaxed without spin, and then tested for a lower magnetic state in r²SCAN, but not in the hybrids. \"HSE06, relaxed\" is no single point, but has each structure converged again in HSE06. At each charge DFT relaxed starting structures about the site. Where a first round of those gave a form of the wanted sort, with an even number of electrons, a learned potential proposed more. The lowest form of that sort was taken, which needn't be the lowest in the cell. Where hops were searched, it then settled, step by step, into any lower minimum that it reaches with its charge kept, either over less than 0.2 eV or, if that minimum is no hop away, by a way no higher than its lowest hop. The film wasn't annealed about it. Only the ion Cl⁻ was searched, between the film's atoms or in the place of an O that it pushes out. The first starts lay within about 3.5 Å of the chosen O, and were followed wherever they relaxed to. A hop moves the defect by over 1.5 Å, or changes which anions are bonded to each other. It keeps its charge all the way, and in r²SCAN has a barrier back of at least 0.15 eV. Ways on which the charge leaves for a band weren't aimed at, and don't count. A move of under 2.5 Å counts only if the ion both loses a metal and gains one. Changing places with an O was hardly searched. A hop may only cross the void that it's in, and leaving that can take several times as much, so the lowest doesn't show how mobile it is. A hop's barrier is r²SCAN's highest saddle over the start, with no zero-point energy or correction for images. Where it has several, those within 0.1 eV of that one were tested too, and some lower ones, as where its prefactor is large. Its rate adds the waiting time over any of them that lengthens the wait by a quarter or more in some method. An untested one may still be the slowest. A rate is along that one way, and counts no time in any minimum but the start. A hop's end may fall further. A single hop may be undone, so these aren't the activation energies of diffusion. Climbing-image nudged elastic bands (NEBs) ran towards the likeliest neighbouring minima. A saddle was sought at each hump, and any that converged was relaxed down both sides, until saddles, or NEBs with no hump, joined the two ends, or a few rounds had run. The lowest hops found are given, with each sort of end in turn. Rates are from harmonic transition-state theory with quantum modes and no thermal expansion, times Skodje and Truhlar's tunnelling factor for a parabolic barrier. A prefactor is one saddle's rate divided by exp(−barrier/kT), so it includes the zero-point energy, which the barrier leaves out. Every method's rate has r²SCAN's prefactor, in which any other mode within 15 cm⁻¹ of zero counts as 15. The modes are the whole cell's, at the lower cutoff. Structures and charges are r²SCAN's. A way that was still unjoined after a few rounds of NEBs was dropped, unless those put it under every joined hop, in which case more were run. In, Ga and Zn count as bonded to O, F or N within 2.65, 2.35 and 2.5 Å, and to Cl within 0.35 more. Two anions are bonded within 2.1 Å, or 2.3 with Cl. A metal's count of O leaves out an added O₂. Its bond to O is broken or made if it passes that length by 0.15 Å on both sides.", "film's_making": "The film is modelled by 7 cubic, periodic and stoichiometric cells of 150 atoms, with no surface and no hydrogen of their own. A learned potential cooled each from a melt, at 30 K/ps from 1,900 to 700 K, at no pressure. Most compositions were cooled more slowly, but those like this one then tend to crystallise. 1 more of this film's cells was dropped for beginning to crystallise. r²SCAN relaxed the cells to zero pressure, though a cube keeps a shear stress of about 1 GPa, and aged them: it put a vacancy (neutral, and +2) or a proton at each O, or a hydride beside each metal atom, relaxed, undid that and relaxed again, and kept any form that was over 0.04 eV lower with no O–O or metal–metal bond. A wider search can still find lower ones. A sputtered or ALD film isn't made so, and its structure may differ.", "known_errors": "At 14 sites of seven such defects in two compositions, r²SCAN's search was repeated with about twice the starts and paths. Two, of F and Cl in an O's place, found lower starts and hadn't ended. Of the others' 14 lowest barriers, eight stayed within 0.05 eV, and six fell, by 3 to 23%, so a lower hop is often missed. Converged again in cells four times as large, in r²SCAN at the lower cutoff, 13 barriers moved by 0.06 eV (root mean square; 4% of their mean), and one of them by about 20%. Another, which moves 26 atoms, didn't converge there. At the same structures, 94 r²SCAN barriers, none of them O₂'s, differed in VASP by 0.05 eV (root mean square; 4% of their mean), and the oxide ion's by 9%. Against the RPA at the same structures, 131 barriers of F, Cl, N₂ and the oxide ion differed by 8% in r²SCAN, 4% in HSE06, 5% in DD-PBE0 and 14% in HISS (root mean squares, over their mean of 1.3 eV). These defects' prefactors weren't tested, and nor was the harmonic approximation.", "lab_check": "We know of no measured barrier or rate that is surely this defect's, so these values are unchecked.", "cell": {"atoms": "Ga12 Zn60 O78", "side_Å": 12.24, "film's_density_g/cm³": 5.27}, "site": "cell 6, site 100, an O that was chosen at random, apart from its cell's others, though its defect then led to a lower form of the cell", "charges": [{"charge": "−1", "start": {"it_is": "a chloride ion", "its_anions": [{"atom": "Cl", "its_metals_(and_how_many_O_each_has)": "Zn at 2.37 Å (3 O), Zn at 2.41 Å (3 O), Zn at 2.53 Å (3 O)", "Bader_charge_e": -0.66}]}, "search": "42 relaxations at neighbouring places, 63 NEBs and 37 saddles, some of which may be the same", "hops": [{"hop": "Cl moves to another place", "its_move_Å": 1.54, "its_metals": {"kept": "Zn", "lost": "Zn2", "gained": "Zn"}, "saddles_on_the_way": 6, "film's_change": {"furthest_move": "O by 2.07 Å", "move_over_0.5_Å": "8 O, 10 Zn, 1 Cl and 3 Ga", "bonds_broken": "2 Ga–O and 7 Zn–O", "bonds_made": "2 Ga–O and 11 Zn–O"}, "saddle": {"its_unstable_mode_moves_most": "O", "its_anions": [{"atom": "Cl", "its_metals_(and_how_many_O_each_has)": "Zn at 2.35 Å (3 O), Zn at 2.39 Å (3 O), Zn at 2.49 Å (3 O)", "Bader_charge_e": -0.65}], "moving_O's_metals": "Ga at 1.85 Å (5 O), Zn at 1.90 Å (3 O), Zn at 2.16 Å (5 O), Zn at 2.49 Å (5 O)", "atoms_within_3.5_Å_of_the_moving_O_xyz": "O 0.00 0.00 0.00; Ga 1.43 -0.88 0.78; Zn -0.13 1.23 -1.45; Zn -2.12 0.23 0.38; Zn -0.99 -2.21 -0.56; O -1.46 0.06 2.25; O 1.03 -2.47 -0.29; O -2.10 1.01 -1.52; O 2.96 -0.36 -0.49; O 0.74 -1.96 2.29; O -2.79 -1.55 -0.17; Zn -0.55 1.58 2.75; O 1.15 0.91 -2.88; O 2.69 -0.05 2.05", "imaginary_wavenumber_cm⁻¹": 81}, "end": {"it_is": "a chloride ion", "its_anions": [{"atom": "Cl", "its_metals_(and_how_many_O_each_has)": "Zn at 2.26 Å (3 O), Zn at 2.54 Å (3 O)", "Bader_charge_e": -0.67}]}, "end_over_the_start_eV": {"r²SCAN": 0.04, "HSE06": 0.1, "DD-PBE0": 0.14, "HISS": 0.29, "HSE06, relaxed": 0.1}, "barrier_eV": {"r²SCAN": 0.71, "HSE06": 0.78, "DD-PBE0": 0.82, "HISS": 1.02, "HSE06, relaxed": 0.78}, "barrier's_range_across_methods": {"eV": 0.3, "percent_of_their_mean": 37}, "zero-point_change_eV": -0.07, "other_saddles_that_slow_it": [{"over_r²SCAN's_highest_eV": {"r²SCAN": -0.01, "HSE06": 0.0, "DD-PBE0": 0.01, "HISS": -0.05}, "imaginary_wavenumber_cm⁻¹": 73, "zero-point_change_eV": -0.07, "prefactor_THz": {"100 °C": 170.0, "250 °C": 130.0, "400 °C": 120.0}}, {"over_r²SCAN's_highest_eV": {"r²SCAN": -0.06, "HSE06": -0.03, "DD-PBE0": -0.01, "HISS": -0.01}, "imaginary_wavenumber_cm⁻¹": 80, "zero-point_change_eV": -0.07, "prefactor_THz": {"100 °C": 38.0, "250 °C": 28.0, "400 °C": 24.0}}], "rates": {"100 °C": {"prefactor_THz": 66.0, "log10_of_the_rate_per_second": {"r²SCAN": 4.0, "HSE06": 2.9, "DD-PBE0": 2.2, "HISS": -0.3, "HSE06, relaxed": 2.9}, "range_in_decades": 4.3}, "250 °C": {"prefactor_THz": 50.0, "log10_of_the_rate_per_second": {"r²SCAN": 6.6, "HSE06": 5.8, "DD-PBE0": 5.3, "HISS": 3.5, "HSE06, relaxed": 5.8}, "range_in_decades": 3.1}, "400 °C": {"prefactor_THz": 44.0, "log10_of_the_rate_per_second": {"r²SCAN": 8.0, "HSE06": 7.4, "DD-PBE0": 7.0, "HISS": 5.6, "HSE06, relaxed": 7.4}, "range_in_decades": 2.4}}, "notes": ["Its rates count the other saddles given too, while the barrier and the prefactor beside them are those of r²SCAN's highest alone. A height over it is from single points at both saddles, as the search left them, with spin tested only at a narrow gap. Relaxed HSE06 takes HSE06's.", "Much of the cell rearranges on the way, so its barrier and prefactor may depend strongly on the cell's size."]}, {"hop": "Cl moves to another place", "its_move_Å": 2.71, "its_metals": {"kept": "Zn", "lost": "Zn2", "gained": "Zn"}, "saddles_on_the_way": 4, "film's_change": {"furthest_move": "Cl by 2.71 Å", "move_over_0.5_Å": "1 Cl, 9 O and 4 Zn", "bonds_broken": "2 Ga–O and 8 Zn–O", "bonds_made": "2 Ga–O and 8 Zn–O"}, "saddle": {"its_unstable_mode_moves_most": "O", "its_anions": [{"atom": "Cl", "its_metals_(and_how_many_O_each_has)": "Zn at 2.38 Å (3 O), Zn at 2.40 Å (3 O), Zn at 2.43 Å (4 O)", "Bader_charge_e": -0.64}], "moving_O's_metals": "Ga at 1.81 Å (4 O), Zn at 1.86 Å (4 O), Zn at 2.41 Å (4 O), Zn at 2.44 Å (5 O)", "atoms_within_3.5_Å_of_the_moving_O_xyz": "O 0.00 0.00 0.00; Ga 1.38 -0.61 1.00; Zn -0.35 1.48 -1.08; Zn -0.75 1.03 2.05; Zn 1.49 -0.78 -1.77; O 1.85 -1.98 -0.19; O 0.99 1.09 -2.42; O 0.95 1.88 1.91; O 0.65 -1.23 2.56; Cl -2.54 -0.53 1.54; O -2.33 1.71 -1.11; O 3.13 0.04 1.22; O -0.14 3.42 -0.52", "imaginary_wavenumber_cm⁻¹": 164}, "end": {"it_is": "a chloride ion", "its_anions": [{"atom": "Cl", "its_metals_(and_how_many_O_each_has)": "Zn at 2.38 Å (4 O), Zn at 2.42 Å (3 O)", "Bader_charge_e": -0.66}]}, "end_over_the_start_eV": {"r²SCAN": 0.4, "HSE06": 0.5, "DD-PBE0": 0.5, "HISS": 0.56, "HSE06, relaxed": 0.49}, "barrier_eV": {"r²SCAN": 1.51, "HSE06": 1.59, "DD-PBE0": 1.63, "HISS": 1.74, "HSE06, relaxed": 1.59}, "barrier's_range_across_methods": {"eV": 0.23, "percent_of_their_mean": 14}, "zero-point_change_eV": -0.05, "rates": {"100 °C": {"prefactor_THz": 210.0, "log10_of_the_rate_per_second": {"r²SCAN": -6.1, "HSE06": -7.2, "DD-PBE0": -7.7, "HISS": -9.2, "HSE06, relaxed": -7.2}, "range_in_decades": 3.1}, "250 °C": {"prefactor_THz": 180.0, "log10_of_the_rate_per_second": {"r²SCAN": -0.3, "HSE06": -1.1, "DD-PBE0": -1.5, "HISS": -2.5, "HSE06, relaxed": -1.1}, "range_in_decades": 2.2}, "400 °C": {"prefactor_THz": 170.0, "log10_of_the_rate_per_second": {"r²SCAN": 2.9, "HSE06": 2.3, "DD-PBE0": 2.0, "HISS": 1.2, "HSE06, relaxed": 2.3}, "range_in_decades": 1.7}}, "notes": ["Much of the cell rearranges on the way, so its barrier and prefactor may depend strongly on the cell's size."]}], "notes": ["While its hops were searched, it settled 0.08 eV under the first search's lowest form, in r²SCAN, and they start from there."]}], "note_on_the_runs": "A run of rough relaxations has up to four, with the time of all and the steps of the longest.", "run_times": ["rough r²SCAN relaxations of a search, in our DFT code, 36 runs (151 atoms): 74 to 1,703 s each on 4 vCPUs (AMD EPYC, AMD EPYC 9755, Intel Xeon).", "rough r²SCAN bands, with their saddles and descents, in our DFT code, 175 runs (151 atoms): 157 to 7,730 s each on 4 vCPUs (AMD EPYC, AMD EPYC 9755, Intel Xeon).", "r²SCAN saddle search and single point, in our DFT code, 2 runs (151 atoms): 223 to 224 s each on 8 vCPUs (AMD EPYC).", "single points in HSE06, DD-PBE0, HISS, with the search for lower states, in our DFT code, 4 runs (151 atoms): 35 s each on one H100.", "HSE06 saddle search and single point, in our DFT code, 2 runs (151 atoms): 20 to 21 s each on one H100.", "r²SCAN relaxation and single point, in our DFT code, 2 runs (151 atoms): 187 to 262 s each on 8 vCPUs (AMD EPYC, AMD EPYC 9755).", "HSE06 relaxation and single point, in our DFT code, 2 runs (151 atoms): 19 s each on one H100.", "the whole cell's rough r²SCAN force constants, by finite differences, in our DFT code, 7 runs (151 atoms): 134 to 173 s each on one H100.", "single points in r²SCAN, HSE06, DD-PBE0, HISS, with the search for lower states, in our DFT code, 5 runs (151 atoms): 37 to 59 s each on one H100."]}